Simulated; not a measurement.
{"formula": "CsCeZn2Br8", "space_group": "R-3", "property": "relaxed structure and formation energy", "method": {"name": "r²SCAN+U (U = 1 eV on Ce)", "program": "dft", "known_error": "On oxides and halides of Ce and uranium in our tests, it missed measured formation enthalpies by 0.04 eV per atom on average."}, "notes": ["The hull is built from a list of measured and predicted phases of these elements, in the same method. Most of those were relaxed by a learned potential and then loosely by DFT, which in a few left the potential's cell as it was.", "The energies of the metals with a U, and of O₂, F₂ and Cl₂, each have a shift that is fitted to measured formation enthalpies.", "A label such as Br1 counts that element's sites, in the structure's order.", "Our list of phases has no other structure of this formula, so none was compared.", "The electrons with a U may settle in several states, and this is the lowest that a search found in this cell. The moment on Ce is the spin alone, without the orbital moment, which opposes the spin and is usually larger.", "In our tests on UO₂, CeO₂ and CeF₃, the gap in r²SCAN+U was about 1 to 3 eV too narrow (against the measured gaps in Chen and Kaltsoyannis, J. Phys. Chem. C 126, 11426, 2022; Lukens et al., Chemical Science, 2023; and Itoh et al., Journal of Luminescence, 2009).", "r²SCAN+U can choose the wrong magnetic order, or give one to a crystal that really has none."], "caution": "Some of these results are doubtful; see the notes after them.", "values": {"formation_energy_eV_per_atom": -1.601, "energy_above_hull_meV_per_atom": 37, "band_gap_eV": 2.13, "gap_is_direct": true, "least_direct_gap_eV": 2.13, "density_g_per_cm3": 4.17, "volume_Å3_per_atom": 34.62, "magnetic_order": "ferromagnetic", "kind_of_order_is_decided_in_this_method": false, "net_moment_μB_per_formula_unit": 1.0, "dimensions_of_bonding": 3, "is_polar": false, "nearest_neighbours_Å": {"Zn–Br": 2.32, "Ce–Br": 2.93, "Cs–Br": 3.99}, "neighbours": {"Cs": "12 Br (6 at 3.99 and 6 at 4.01 Å) [CsBr₁₂ cuboctahedron]", "Ce": "6 Br at 2.93 Å [CeBr₆ octahedron]", "Zn": "4 Br (1 at 2.32 and 3 at 2.45 Å) [ZnBr₄ tetrahedron]", "Br1": "1 Zn at 2.32 Å and 3 Cs at 3.99 Å", "Br2": "1 Zn at 2.45 Å, 1 Ce at 2.93 Å and 1 Cs at 4.01 Å"}, "lowest_mixture_of_other_formulas": [{"formula": "CsCe2Br7", "space_group": "Pnma", "share_of_atoms": 0.417, "formation_energy_eV_per_atom": -2.243}, {"formula": "ZnBr2", "space_group": "I4_1/acd", "share_of_atoms": 0.375, "formation_energy_eV_per_atom": -1.044, "structure_is_from": "the Materials Project"}, {"formula": "CsZnBr3", "space_group": "C2/m", "share_of_atoms": 0.208, "formation_energy_eV_per_atom": -1.496, "structure_is_from": "OQMD"}], "energy_above_that_mixture_meV_per_atom": 37}, "structure": {"cell": {"a": 6.902, "c": 30.203}, "sites": [["Cs", "3a", 0, 0, 0], ["Ce", "3b", 0, 0, 0.5], ["Zn", "6c", 0, 0, 0.2526], ["Br", "6c", 0, 0, 0.3295], ["Br", "18f", 0.0049, 0.3479, 0.5566]], "relaxed_in": "r²SCAN+U (U = 1 eV on Ce)", "before_relaxation": {"source": "a calculated one from the Alexandria database", "space_group": "R-3", "cell": {"a": 6.972, "c": 31.954}, "sites": [["Cs", "3a", 0, 0, 0], ["Ce", "3b", 0, 0, 0.5], ["Zn", "6c", 0, 0, 0.2481], ["Br", "6c", 0, 0, 0.3217], ["Br", "18f", 0.0038, 0.3423, 0.5542]]}}, "notes_on_the_results": {"notes": ["DFT reaches this structure both by itself and after a learned potential has taken the relaxation's first steps. No distortion of lower symmetry was looked for, except any that an order of spins or orbitals brings, so the crystal may be unstable against one.", "The lowest orders that were compared lie within 1 meV per magnetic atom of each other, so in this method the crystal would order only below about 10 K, if at all, unless other pairs of spins couple more strongly.", "Through its 6 Br, Ce shares corners with 6 Zn. Through its 4 Br, Zn shares corners with 3 Ce. That count leaves out Cs.", "The formation energy is relative to bcc Cs, Ce's fitted energy, hcp Zn and solid Br₂.", "The magnetic order is undecided, since the lowest states are too close to rank with confidence.", "Occupations of the f shells' natural orbitals, out of 1 for each spin, with U = 1 eV on Ce: Ce, majority 1.00, 0.03 × 3, 0.01 × 3 and minority 0.02 × 3, 0.01 × 3, 0.00.", "The band gap is direct, at the zone-boundary point k = (0.5, 0, 0.5). Both edges of the gap belong to the majority spin. The valence bands are as high at the zone-boundary point k = (0, 0, 1.5), to within 0.01 eV. Here k is in the reciprocal axes of the conventional cell."]}, "run_times": {"relaxation_and_ground_state": ["The learned potential PET-MAD, first guess at the structure, which DFT may not use (12 atoms): 15 s on 4 vCPUs (Intel Xeon).", "r²SCAN+U single point, 9 runs (12 atoms): from 14 s (16 k-points, spin-polarised, light settings) to 88 s (25 k-points, spin-polarised) on 4 vCPUs (Intel Xeon), summing to 4.6 min.", "r²SCAN+U single point, 5 runs (spin-polarised): from 13 s (24 atoms, 16 k-points, light settings) to 61 s (24 atoms, 54 k-points) on 16 vCPUs (Intel Xeon), summing to 2.2 min.", "r²SCAN+U search for the lowest filling of the orbitals, 3 runs (12 atoms, 16 k-points, spin-polarised, light settings): 17 to 79 s each on 4 vCPUs (Intel Xeon), summing to 2.7 min.", "r²SCAN+U relaxation, 2 runs (12 atoms, spin-polarised, 6 steps): 29 s (25 k-points) and 45 s (16 k-points) on 16 vCPUs.", "r²SCAN+U single point with band energies, 2 runs (12 atoms, 108 k-points, spin-polarised): 31 s (bands at 38 k-points) and 40 s (bands at 54 k-points) on 16 vCPUs (Intel Xeon).", "Together these used 1.7 vCPU-hours."]}}